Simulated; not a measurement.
{"formula": "BaSrZrS4", "space_group": "I4mm", "property": "piezoelectric response", "method": {"name": "r²SCAN+rVV10, from the Berry phases and stresses of strained cells, the Born charges and the vibrations at Γ, at 0 K, with the response to a field in r²SCAN", "program": "dft", "known_error": "In our tests of r²SCAN on three crystals like wurtzite, d₃₃ was 2 to 20% from the measured one, and a soft crystal's coefficients, or those whose electrons' and atoms' parts largely cancel, can be much further off."}, "caution": "The crystal's structure or ground state is in some doubt; see the notes after the results.", "structure": {"cell": {"a": 4.936, "c": 15.425}, "sites": [["Ba", "2a", 0, 0, 0], ["Sr", "2a", 0, 0, 0.2826], ["Zr", "2a", 0, 0, 0.6416], ["S", "2a", 0, 0, 0.4734], ["S", "2a", 0, 0, 0.8065], ["S", "4b", 0, 0.5, 0.1445]], "relaxed_in": "r²SCAN+rVV10", "starting_structure": "a calculated one from the Alexandria database"}, "values": {"largest_longitudinal_e_C_per_m2": null, "largest_longitudinal_d_pC_per_N": null, "largest_shear_d_pC_per_N": null, "size_of_hydrostatic_d_pC_per_N": null, "largest_longitudinal_g_mV_m_per_N": null, "largest_thickness_coupling_k2_percent": null, "largest_shear_thickness_coupling_k2_percent": null, "largest_clamped_film_e31f_C_per_m2": null, "largest_harvesting_figure_GPa": null, "e_C_per_m2": null, "d_pC_per_N": null}, "ground_state": {"method": "r²SCAN+rVV10", "program": "dft", "energy_above_hull_meV_per_atom": 84, "magnetic_order": "none"}, "notes_on_the_results": {"notes": ["No reliable coefficients were found. A vibration at Γ is imaginary, at 36i cm⁻¹, so in r²SCAN+rVV10 the crystal would distort, unless zero-point motion or heat holds it. The response to a strain is given only at a minimum. That vibration's kinetic energy is 55% S and 43% Sr. Moving the atoms along the vibration at 36i cm⁻¹ would lower the space group to Cm, or further, depending on how its components are combined.", "The remaining notes are on the crystal's structure and ground state.", "At its size, the gap in r²SCAN+rVV10 is typically 20 to 40% too narrow, by our tests, and can be under half the real one."]}, "run_times": {"this_property": ["r²SCAN+rVV10 finite-difference Γ-point phonons with their ground state, 2 runs (7 atoms): 60 s (512 k-points) and 2.4 min (147 k-points) on 16 vCPUs.", "r²SCAN DFPT permittivity and Born charges with their ground state (7 atoms, 147 k-points, 1,176-point k-mesh for the density and further k-points of its own for the field's response): 23 s on 16 vCPUs (AMD EPYC).", "Together these used 60 vCPU-minutes."]}}